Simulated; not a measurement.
{"formula": "RbCuFe(PO4)2", "space_group": "P2_1/c", "property": "band gap", "method": {"name": "HSE06, without phonons or spin–orbit coupling", "program": "dft", "known_error": "In our tests on 44 magnetic insulators of 3d metals, HSE06 missed the measured gap, mostly an edge of absorption, by 0.7 eV on average, and was usually too wide."}, "notes": ["Whether the gap is direct is judged in the zone of the magnetic cell, which is twice as large as the crystal's primitive cell and folds its bands.", "Excitations within a partly filled d shell can absorb light far below this gap.", "The remaining notes are on the crystal's structure and ground state.", "r²SCAN+U can choose the wrong magnetic order, or give one to a crystal that really has none."], "values": {"band_gap_eV": 3.84, "gap_type": "indirect, but nearly direct", "least_direct_gap_eV": 3.85, "sizes_of_the_largest_moments_within_atomic_spheres_μB": {"Fe": 4.07, "Cu": 0.76}}, "structure": {"cell": {"a": 8.099, "b": 9.92, "c": 9.229, "beta": 116.34}, "sites": [["Rb", "4e", 0.1572, 0.1348, 0.0752], ["Cu", "4e", 0.4246, 0.1194, 0.5575], ["Fe", "4e", 0.229, 0.6239, 0.2455], ["P", "4e", 0.1219, 0.5883, 0.8577], ["P", "4e", 0.4944, 0.1585, 0.8607], ["O", "4e", 0.0311, 0.51, 0.2466], ["O", "4e", 0.1025, 0.71, 0.7496], ["O", "4e", 0.1066, 0.6313, 0.0101], ["O", "4e", 0.312, 0.5214, 0.9025], ["O", "4e", 0.3406, 0.6101, 0.489], ["O", "4e", 0.3569, 0.2377, 0.8983], ["O", "4e", 0.3946, 0.0374, 0.7448], ["O", "4e", 0.4505, 0.7433, 0.7553]], "relaxed_in": "r²SCAN+U (U = 2.5 eV on Fe)", "starting_structure": "a measured one from the Crystallography Open Database"}, "ground_state": {"method": "r²SCAN+U", "program": "dft", "energy_above_hull_meV_per_atom": 0, "band_gap_eV": 1.69, "magnetic_order": "antiferromagnetic"}, "run_times": {"this_property": ["HSE06 single point with band energies (104 atoms, 4 k-points, bands at 2 k-points, spin-polarised): 2.4 min on 32 vCPUs (AMD EPYC)."]}}